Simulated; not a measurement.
{"series": "Core levels of the products of the adsorption of the compounds MCl5 on bare CoSi₂(111), ending in a Si–Co–Si trilayer", "what_changes": "the central atom M", "about": "These values are gathered from the members' own records, and the series may have further members that aren't given here. A pair of members is compared in the methods that have both. The methods disagree on it if two put it in opposite orders, each by more than any stated margin, and it's otherwise too close to tell if one is within that margin. Signs are counted likewise. A percentage is null where the mean size is within the margin. Agreement between methods doesn't show that they're right.", "quantities": [{"quantity": "shift of the named atom's line from the free molecule's, in eV", "methods_and_checks": ["Plane-wave PAW DFT in VASP 6.6.1, as the difference of total energies with and without a core hole, corrected on a surface for the hole's periodic images. Each functional takes the same structure, which r²SCAN+rVV10 in our DFT code relaxed, mostly from a learned potential's proposal. Each element's binding energies are tied to one measured line, so the functionals' agreement on their size shows little, and it's their changes between members that test them. The runs have a frozen core, and on our test molecules r²SCAN's 2p shifts of Al, Si, P and S were on average 6 to 7% larger than all-electron PySCF's, by up to 0.6 eV, and some metals' were off by as large a share or more. A small shift whose initial- and final-state parts nearly cancel can be off by a larger one. A member with unlike atoms of an element gives the sort that its note names. Unless the quantity names an element, that atom can be of another element from one member to the next, as the one that binds comes first. Outside metals each face has its own zero, its vacuum level, so a change of binding energy between faces includes that of their potentials, and spectra wouldn't show it as it stands. Members can differ in their site and coverage, and their own records have the known errors."], "members": [{"member": "NbCl5", "note": "3d5/2 of Nb in Cl3Nb, bonded to 3 Cl, and to 4 Si and 3 Co of the surface; counted from free NbCl5's Nb bonded to 5 Cl; its sort is unchecked against measurements", "r²SCAN": -5.58, "RPBE": -5.44, "PBEsol": -5.28}, {"member": "TaCl5", "note": "4f7/2 of Ta in Cl3Ta, bonded to 3 Cl, and to 4 Si and 3 Co of the surface; counted from free TaCl5's Ta bonded to 5 Cl; its sort is unchecked against measurements", "r²SCAN": -5.16, "RPBE": -5.02, "PBEsol": -4.87}], "agreement": {"margin": 0.1, "all methods": {"on_each_member's_sign": {"agree": 2, "disagree": 0}, "on_each_pair's_order": {"agree": 1, "disagree": 0}}, "RPBE against r²SCAN": {"on_each_member's_sign": {"agree": 2, "disagree": 0}, "on_each_pair's_order": {"agree": 1, "disagree": 0}, "mean_difference": 0.14, "mean_absolute_difference_as_percent_of_the_mean_size": 2.6, "mean_absolute_difference_in_changes_between_members_as_percent_of_their_mean_size": 0.0}, "PBEsol against r²SCAN": {"on_each_member's_sign": {"agree": 2, "disagree": 0}, "on_each_pair's_order": {"agree": 1, "disagree": 0}, "mean_difference": 0.295, "mean_absolute_difference_as_percent_of_the_mean_size": 5.5, "mean_absolute_difference_in_changes_between_members_as_percent_of_their_mean_size": 2.4}}}, {"quantity": "Cl 2p3/2 binding energy from the Fermi level, in eV", "methods_and_checks": ["Plane-wave PAW DFT in VASP 6.6.1, as the difference of total energies with and without a core hole, corrected on a surface for the hole's periodic images. Each functional takes the same structure, which r²SCAN+rVV10 in our DFT code relaxed, mostly from a learned potential's proposal. Each element's binding energies are tied to one measured line, so the functionals' agreement on their size shows little, and it's their changes between members that test them. The runs have a frozen core, and on our test molecules r²SCAN's 2p shifts of Al, Si, P and S were on average 6 to 7% larger than all-electron PySCF's, by up to 0.6 eV, and some metals' were off by as large a share or more. A small shift whose initial- and final-state parts nearly cancel can be off by a larger one. A member with unlike atoms of an element gives the sort that its note names. Unless the quantity names an element, that atom can be of another element from one member to the next, as the one that binds comes first. Outside metals each face has its own zero, its vacuum level, so a change of binding energy between faces includes that of their potentials, and spectra wouldn't show it as it stands. Members can differ in their site and coverage, and their own records have the known errors."], "members": [{"member": "NbCl5", "note": "2p3/2 of Cl, bonded to Si of the surface; its sort is unchecked against measurements", "r²SCAN": 198.23, "RPBE": 198.26, "PBEsol": 198.3}, {"member": "MoCl5", "note": "2p3/2 of Cl, bonded to Si and Co of the surface; its sort is unchecked against measurements", "r²SCAN": 198.77, "RPBE": 198.78, "PBEsol": 198.83}, {"member": "TaCl5", "note": "2p3/2 of Cl, bonded to Si and Co of the surface; its sort is unchecked against measurements", "r²SCAN": 198.71, "RPBE": 198.75, "PBEsol": 198.8}, {"member": "WCl5", "note": "2p3/2 of Cl, bonded to Si and Co of the surface; its sort is unchecked against measurements", "r²SCAN": 198.62, "RPBE": 198.65, "PBEsol": 198.71}], "agreement": {"margin": 0.1, "all methods": {"on_each_member's_sign": {"agree": 4, "disagree": 0}, "on_each_pair's_order": {"agree": 4, "disagree": 0, "too_close_to_tell": 2}}, "RPBE against r²SCAN": {"on_each_member's_sign": {"agree": 4, "disagree": 0}, "on_each_pair's_order": {"agree": 4, "disagree": 0, "too_close_to_tell": 2}, "mean_difference": 0.0275, "mean_absolute_difference_as_percent_of_the_mean_size": 0.0, "mean_absolute_difference_in_changes_between_members_as_percent_of_their_mean_size": 5.3}, "PBEsol against r²SCAN": {"on_each_member's_sign": {"agree": 4, "disagree": 0}, "on_each_pair's_order": {"agree": 4, "disagree": 0, "too_close_to_tell": 2}, "mean_difference": 0.0775, "mean_absolute_difference_as_percent_of_the_mean_size": 0.0, "mean_absolute_difference_in_changes_between_members_as_percent_of_their_mean_size": 6.4}}}, {"quantity": "shift from the substrate's own line, of a surface atom that the species has changed, in eV", "methods_and_checks": ["Plane-wave PAW DFT in VASP 6.6.1, as the difference of total energies with and without a core hole, corrected on a surface for the hole's periodic images. Each functional takes the same structure, which r²SCAN+rVV10 in our DFT code relaxed, mostly from a learned potential's proposal. Each element's binding energies are tied to one measured line, so the functionals' agreement on their size shows little, and it's their changes between members that test them. The runs have a frozen core, and on our test molecules r²SCAN's 2p shifts of Al, Si, P and S were on average 6 to 7% larger than all-electron PySCF's, by up to 0.6 eV, and some metals' were off by as large a share or more. A small shift whose initial- and final-state parts nearly cancel can be off by a larger one. A member with unlike atoms of an element gives the sort that its note names. Unless the quantity names an element, that atom can be of another element from one member to the next, as the one that binds comes first. Outside metals each face has its own zero, its vacuum level, so a change of binding energy between faces includes that of their potentials, and spectra wouldn't show it as it stands. Members can differ in their site and coverage, and their own records have the known errors."], "members": [{"member": "NbCl5", "note": "2p3/2 of surface Si bonded to 3 Co and 3 Si, and to Cl of the species; its sort is unchecked against measurements", "r²SCAN": 0.34, "RPBE": 0.29, "PBEsol": 0.3}, {"member": "MoCl5", "note": "2p3/2 of surface Co bonded to 7 Si, and to Cl and Mo of the species; its sort is unchecked against measurements", "r²SCAN": -0.14, "RPBE": -0.17, "PBEsol": -0.15}, {"member": "TaCl5", "note": "2p3/2 of surface Si bonded to 2 Co, and to 2 Cl and Ta of the species; its sort is unchecked against measurements", "r²SCAN": 0.8, "RPBE": 0.72, "PBEsol": 0.72}, {"member": "WCl5", "note": "2p3/2 of surface Si bonded to 3 Co and 2 Si, and to Cl and W of the species; its sort is unchecked against measurements", "r²SCAN": 0.25, "RPBE": 0.19, "PBEsol": 0.19}], "agreement": {"margin": 0.1, "all methods": {"on_each_member's_sign": {"agree": 4, "disagree": 0}, "on_each_pair's_order": {"agree": 5, "disagree": 0, "too_close_to_tell": 1}}, "RPBE against r²SCAN": {"on_each_member's_sign": {"agree": 4, "disagree": 0}, "on_each_pair's_order": {"agree": 5, "disagree": 0, "too_close_to_tell": 1}, "mean_difference": -0.055, "mean_absolute_difference_as_percent_of_the_mean_size": 14.4, "mean_absolute_difference_in_changes_between_members_as_percent_of_their_mean_size": 5.5}, "PBEsol against r²SCAN": {"on_each_member's_sign": {"agree": 4, "disagree": 0}, "on_each_pair's_order": {"agree": 5, "disagree": 0, "too_close_to_tell": 1}, "mean_difference": -0.0475, "mean_absolute_difference_as_percent_of_the_mean_size": 12.4, "mean_absolute_difference_in_changes_between_members_as_percent_of_their_mean_size": 7.9}}}]}